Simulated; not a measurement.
{"formula": "V3Cr2Ga2", "space_group": "C2/m", "property": "magnetic moments under pressure", "method": {"name": "r²SCAN, from cells of slightly less and more volume with the shape and atoms relaxed, at 0 K", "program": "dft", "known_error": "In our tests of r²SCAN on three strongly magnetic metals, the net moment's fall with pressure was within 12% of the measured one in two of them, but three times too small in YFe₂, and in 29 crystals whose d ln m/d ln V was 1 or more, another meta-GGA found no magnetic order in half, and typically differed by a factor of two in the rest."}, "notes": ["r²SCAN can give V, Cr or Mn moments that are too large, or that the real metal lacks, and may then make it far too soft. In one test, on ten metals in which a third or more of the atoms were of those elements and had at least 1 μB, three bulk moduli were 24 to 43% below the measured ones, and the rest within 18%.", "The remaining notes are on the crystal's structure and ground state.", "r²SCAN puts the magnetic metals Cr, Fe and Co too low in energy beside many of their compounds, so one that has been made can seem unstable, most of all where that element is among its competing phases.", "r²SCAN can give a metal moments that are too large, or that the real one lacks, and can choose the wrong order."], "caution": "Some of these results are doubtful; see the notes after them.", "values": {"log_moment_slope_with_log_volume": 3.45, "hydrostatic_bulk_modulus_GPa": 112}, "structure": {"cell": {"a": 9.096, "b": 3.115, "c": 6.764, "beta": 96.31}, "sites": [["V", "2a", 0, 0, 0], ["V", "4i", 0.1433, 0, 0.4282], ["Cr", "4i", 0.3018, 0, 0.8635], ["Ga", "4i", 0.4161, 0, 0.2751]], "relaxed_in": "r²SCAN", "starting_structure": "a calculated one from the Alexandria database"}, "ground_state": {"method": "r²SCAN", "program": "dft", "energy_above_hull_meV_per_atom": 77, "magnetic_order": "antiferromagnetic"}, "notes_on_the_results": {"notes": ["With 2% less and more volume (steps of 0.02 in ln V), and the shape and atoms relaxed, in the same magnetic order, the pressure changes by +2.41 and −2.08 GPa, which is a bulk modulus of 112 GPa. Each 1% of volume changes a by 0.40%, b by 0.32% and c by 0.30%, and the angles too.", "The integral of the spin density's size, which is 1.30 μB per atom, changes by −6.85% when squeezed and by +6.95% when stretched, so d ln m/d ln V is 3.45.", "Its elastic constants didn't settle whether the structure is mechanically stable, and these results are for it with its symmetry kept."]}, "run_times": {"this_property": ["r²SCAN relaxation in a fixed cell, 9 runs (14 atoms, 480 k-points, spin-polarised): from 61 s to 3.5 min (both of those: 3 steps) on 16 vCPUs, summing to 21 min."]}}